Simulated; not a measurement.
{"formula": "YAu9Zn3", "space_group": "C2/m", "property": "Bader charges", "method": {"name": "r²SCAN, with Bader's analysis of the density", "program": "our DFT code", "known_error": "In our tests on over 100 crystals, our DFT code's and VASP's mean charges of an element differed by 0.01 e in the median, and by about 0.3 e at most, in perchlorates, where our DFT code's match a calculation with all the electrons."}, "notes": ["Sites are numbered by element in the order of the structure's list, and are given only where an element's atoms differ by 0.05 e or more.", "A Bader charge is not an oxidation state: in a salt it's usually smaller, and in an alloy it also counts how the atoms share the space.", "Our own script averages the atoms' charges, and gives any maximum of the density on a bond between two like atoms of a non-metal or metalloid to those atoms.", "Electrons between the atoms, as in an electride, count as an atom's unless the density has a maximum there.", "The values leave out spin–orbit coupling."], "values": {"mean_charges_e": {"Y": 1.93, "Au": -0.41, "Zn": 0.58}, "charges_of_unlike_sites_e": {"Au1": -0.32, "Au2": -0.46, "Au3": -0.38, "Zn1": 0.63, "Zn2": 0.56}, "mean_basin_volumes_Å3": {"Y": 15.6, "Au": 20.2, "Zn": 11.2}}, "structure": {"cell": {"a": 5.302, "b": 13.197, "c": 6.975, "beta": 108.96}, "sites": [["Y", "2a", 0, 0, 0], ["Au", "2c", 0, 0, 0.5], ["Au", "8j", 0.0789, 0.3923, 0.2112], ["Au", "8j", 0.1386, 0.1757, 0.3272], ["Zn", "2d", 0, 0.5, 0.5], ["Zn", "4e", 0.25, 0.25, 0]], "relaxed_in": "r²SCAN", "starting_structure": "a calculated one from the Alexandria database"}, "ground_state": {"method": "r²SCAN", "program": "our DFT code", "energy_above_hull_meV_per_atom": 13, "magnetic_order": "none"}, "run_times": {"this_property": ["Our DFT code, r²SCAN single point with Bader charges (13 atoms, 384 k-points): 17 s on 16 vCPUs (AMD EPYC)."]}}